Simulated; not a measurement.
{"formula": "Cs2KLiSe2", "space_group": "Ibam", "property": "effective masses", "method": {"name": "r²SCAN+rVV10 without spin–orbit coupling or phonons, as the bare bands' conductivity masses, averaged over each edge's carriers at 300 K", "program": "The DFT code and BoltzTraP2 26.3.1", "known_error": "In our tests against HSE06 with spin–orbit coupling, r²SCAN's mean masses were 8% off for the electrons of 12 semiconductors and 13% off for the holes of nine, which were mostly too light."}, "notes": ["A carrier's mass is the harmonic mean over directions.", "The distance to the next band is the least at one k-point, among the states within 0.1 eV of the edge.", "Coordinates of k are in the reciprocal axes of the conventional cell.", "The remaining notes are on the crystal's structure and ground state.", "The gap in r²SCAN+rVV10 is typically 20 to 30% too narrow, by our tests."], "structure": {"cell": {"a": 7.369, "b": 15.651, "c": 6.997}, "sites": [["Cs", "8j", 0.2416, 0.3265, 0], ["K", "4a", 0, 0, 0.25], ["Li", "4b", 0.5, 0, 0.25], ["Se", "8j", 0.2058, 0.5957, 0]], "relaxed_in": "r²SCAN+rVV10", "starting_structure": "a calculated one from the Alexandria database"}, "values": {"electron_mass_mₑ": 0.31, "electron_masses_by_direction_mₑ": {"along a": 0.26, "along b": 0.32, "along c": 0.35}, "electron_density_of_states_mass_mₑ": 0.3, "effective_density_of_conduction_states_at_300_K_per_cm3": 4.1e+18, "conduction_bottom_at": "Γ", "distance_to_the_next_conduction_band_eV": 0.1, "hole_mass_mₑ": 2.1, "hole_masses_by_direction_mₑ": {"along c": 0.84, "along a": 7.3, "along b": 9.1}, "hole_density_of_states_mass_mₑ": 5.6, "effective_density_of_valence_states_at_300_K_per_cm3": 3.3e+20, "valence_top_at": "near k = (0.33, 1, 0)", "distance_to_the_next_valence_band_eV": 0.0}, "ground_state": {"method": "r²SCAN+rVV10", "program": "dft", "energy_above_hull_meV_per_atom": 45, "magnetic_order": "none"}, "run_times": {"this_property": ["r²SCAN+rVV10 single point with band energies, 6 runs (12 atoms, 32 k-points): from 4 s (bands at 30 k-points) to 37 s (bands at 177 k-points) on 16 vCPUs, summing to 1.9 min.", "r²SCAN+rVV10 single point with band energies (12 atoms, 32 k-points, bands at 1 k-point): 10 s on 4 vCPUs (Intel Xeon).", "BoltzTraP2, band interpolation and Boltzmann transport (12 atoms, 9 bands, 549 irreducible k-points): 11 s on 4 vCPUs (AMD EPYC).", "Together these used 33 vCPU-minutes."]}}